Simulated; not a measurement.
{"title": "Diffusion of H through Nb₄N₃, as an interstitial", "series": ["H in conducting nitrides, between the sites", "Light impurities in Nb₄N₃, between the sites"], "method": "Plane-wave PAW DFT in VASP 6.6.1, in a neutral periodic cell of the ideal crystal, of fixed size, with no spin–orbit coupling. The supercells have no spin, though PBEsol tested the guest's main structures for a moment. The learned potentials PET-OMat-S 1.0 and PET-MAD-S 1.6 proposed structures and shaped the optimiser's steps, and give none of the values. r²SCAN relaxed them with quicker settings: a coarse 2×2×2 k-mesh, a smearing of 0.2 eV, a cutoff of 400 eV, and softer PAW datasets, some with fewer semicore shells. Those also gave the guest's force constants, by central differences with the host held still. Its final energies are single points at 500 eV, with the recommended or harder datasets, on a 5×5×5 mesh in the coarse mesh's density (Harris's energy), extrapolated from a smearing of 0.1 eV to none. For those each structure was given any symmetry that it had within 0.1 Å, and stretched to those datasets' lattice, which was relaxed at 800 eV. r²SCAN+rVV10, PBEsol and RPBE gave single points at those structures on the coarse mesh, stretched to each one's own lattice (for r²SCAN+rVV10 only to first order, by the pressure), and take r²SCAN's correction for the mesh and its force constants. Each relaxed its own gases and elements.", "search": "Between them the potentials found 12 forms and tried 79 paths. r²SCAN's runs on those that could matter numbered 21 for single points, 2 for relaxations and 4 for searches for saddles. Each new saddle that converged was followed down to its ends. Twenty random cases were searched again, harder and from another seed but with the same potentials. They gave no path that was over 0.02 eV (1%) lower. The guest may push out a host atom that stays near, but the crystal has no other defect. In a real film, grain boundaries are often much faster than the lattice.", "definitions": "A migration barrier is the highest saddle of the lowest path found on which the guest can travel without end in those directions, over its lowest form. Directions are on the conventional cell's three axes. The diffusivity is a lone interstitial's, from harmonic transition-state theory for each hop found, summed over the crystal's network of them. It counts only the guest's own vibrations, and leaves out the host's, tunnelling, recrossing, expansion, melting and changes of phase. The theory fails where a barrier is under a few kT, and an error of 0.1 eV is 0.75 decades at 400 °C. The activation energy and D₀ are those of the tangent to ln D against 1/kT. The permeability is the interstitials' steady flux times a film's thickness, with 1 bar of each named gas on one side and no guest on the other. It assumes a dilute solution, surfaces in equilibrium with the gases, and that no compound of the guest forms, so under a reactive gas it's only a coefficient, to be scaled down to the guest's real activity. A relaxation volume is the defect's swelling of the crystal at a fixed shape: the rise in the cell's pressure times its volume, over the bulk modulus for an even scaling of the perfect crystal. A free crystal's can differ much where the crystal is anisotropic or its atoms shift under pressure, and a small one even in sign. The strain energy is roughly what the even swelling would release, and hasn't been taken off.", "known_errors": "The main method was set against measurements of hydrogen in compounds: 1 of its activation energies was off by 22% (0.10 eV too high). That had too few cases for a verdict. Any other quantity here is unchecked. In tests, a still finer mesh moved barriers by up to 0.04 eV (3%) in eight cases, harder datasets at 600 eV by up to 0.01 eV (1%) in six, and a self-consistent density by as much in five. The fine mesh's own correction can be 0.2 eV (about 10%), so the path that the coarse one chose may not be quite the lowest. The cell's size wasn't tested. Relaxation volumes come from the coarse mesh, and were up to 12% off for five interstitials, and probably about 20% for copper's vacancy, though one doubtful test gave 50%. A hop that seemed to lie well under the highest had only one single point, which can miss its top.", "doubts": ["Some of these results are doubtful; see the notes after them."], "host": {"name": "Nb₄N₃", "structure": "Nb₄N₃ type, which is rock salt with ordered vacancies on a quarter of the nitrogen sites", "space_group": "I4/mmm (139)", "r²SCAN lattice constants, Å": [4.394, 4.394, 8.611], "r²SCAN bulk modulus, under a uniform stretch with no relaxation, GPa": 301, "supercell": "112 sites, about 12 Å or more from their images", "formation energy, eV per atom": {"r²SCAN": -1.14, "r²SCAN+rVV10": -1.21, "PBEsol": -1.19, "RPBE": -0.85}, "r²SCAN mean Bader charges, e": {"Nb": 1.34, "N": -1.79}}, "traps": "In r²SCAN, the Nb vacancy binds this guest by 0.20 eV. Such traps lower the effective diffusivity, but not the steady permeation by interstitials.", "values": {"migration barrier within the (0 0 1) plane, eV": {"static": {"r²SCAN": 3.3, "r²SCAN+rVV10": 3.36, "PBEsol": 3.45, "RPBE": 3.18}, "with zero-point energies": {"r²SCAN": 3.43, "r²SCAN+rVV10": 3.48, "PBEsol": 3.57, "RPBE": 3.3}}, "migration barrier in all three dimensions, eV": {"static": {"r²SCAN": 3.39, "r²SCAN+rVV10": 3.45, "PBEsol": 3.55, "RPBE": 3.26}, "with zero-point energies": {"r²SCAN": 3.51, "r²SCAN+rVV10": 3.57, "PBEsol": 3.67, "RPBE": 3.38}}, "agreement": "r²SCAN, r²SCAN+rVV10, PBEsol and RPBE put the lowest static barrier from 3.18 to 3.45 eV, a spread of 8% of r²SCAN's value.", "diffusivity in the fastest direction": {"direction, in r²SCAN at 400 °C": "within the (0 0 1) plane", "log₁₀ D, with D in m²/s": {"100 °C": {"r²SCAN": -51.3, "r²SCAN+rVV10": -52.1, "PBEsol": -53.4, "RPBE": -49.7}, "400 °C": {"r²SCAN": -30.6, "r²SCAN+rVV10": -31.0, "PBEsol": -31.8, "RPBE": -29.7}, "800 °C": {"r²SCAN": -21.0, "r²SCAN+rVV10": -21.3, "PBEsol": -21.8, "RPBE": -20.4}}, "activation energy at 400 °C, eV": {"r²SCAN": 3.44, "r²SCAN+rVV10": 3.49, "PBEsol": 3.59, "RPBE": 3.31}, "log₁₀ D₀ at 400 °C, with D₀ in m²/s": {"r²SCAN": -4.9, "r²SCAN+rVV10": -4.9, "PBEsol": -4.9, "RPBE": -4.9}}, "diffusivity in the slowest direction": {"direction, in r²SCAN at 400 °C": "along [0 0 1]", "log₁₀ D, with D in m²/s": {"100 °C": {"r²SCAN": -52.5, "r²SCAN+rVV10": -53.3, "PBEsol": -54.6, "RPBE": -50.7}, "400 °C": {"r²SCAN": -31.2, "r²SCAN+rVV10": -31.7, "PBEsol": -32.4, "RPBE": -30.3}, "800 °C": {"r²SCAN": -21.5, "r²SCAN+rVV10": -21.8, "PBEsol": -22.2, "RPBE": -20.9}}, "activation energy at 400 °C, eV": {"r²SCAN": 3.51, "r²SCAN+rVV10": 3.57, "PBEsol": 3.67, "RPBE": 3.38}, "log₁₀ D₀ at 400 °C, with D₀ in m²/s": {"r²SCAN": -4.9, "r²SCAN+rVV10": -4.9, "PBEsol": -4.9, "RPBE": -4.9}}, "r²SCAN's diffusivity of deuterium over that of H": {"100 °C": 2.44, "400 °C": 1.25, "800 °C": 0.92}, "log₁₀ of the permeability in the fastest direction, in atoms m⁻¹ s⁻¹": {"under H₂": {"100 °C": {"r²SCAN": -20.0, "r²SCAN+rVV10": -20.0, "PBEsol": -16.4, "RPBE": -19.0}, "400 °C": {"r²SCAN": -2.2, "r²SCAN+rVV10": -2.2, "PBEsol": -0.2, "RPBE": -1.6}, "800 °C": {"r²SCAN": 6.1, "r²SCAN+rVV10": 6.1, "PBEsol": 7.3, "RPBE": 6.4}}}}, "the lowest form, in r²SCAN": {"form": "The guest lies 2.07 Å from the nearest site, which is one of Nb.", "guest's nearest atoms' distances, Å": {"Nb": [2.11, 2.11, 2.2, 2.2, 2.2, 2.2]}, "guest's Bader charge, e": -0.68, "guest's Bader volume, Å³": 4.7, "quanta of the guest's vibrations, meV": [84, 84, 137], "relaxation volume, Å³": 0.8, "strain energy of the fixed cell, eV": 0.0, "atoms around the guest (x y z from it, Å)": "Nb 0.00 0.00 2.11; Nb 0.00 0.00 -2.11; Nb 2.20 0.00 0.00; Nb 0.00 -2.20 0.00; Nb 0.00 2.20 0.00; Nb -2.20 0.00 0.00; N 2.22 0.00 -2.17; N 0.00 2.22 2.17; N 0.00 -2.22 -2.17; N -2.22 0.00 2.17; N 2.22 0.00 2.17; N 0.00 -2.22 2.17; N 0.00 2.22 -2.17; N -2.22 0.00 -2.17; N 2.21 2.21 0.00; N -2.21 -2.21 0.00; N 2.21 -2.21 0.00; N -2.21 2.21 0.00"}, "the highest saddle for travel within the (0 0 1) plane, in r²SCAN": {"on a hop in which": "the guest moves 4.43 Å", "form": "The guest lies 0.98 Å from the nearest site, which is one of N.", "guest's nearest atoms' distances, Å": {"N": [1.04]}, "guest's Bader charge, e": 0.26, "guest's Bader volume, Å³": 1.7, "quanta of the guest's vibrations across the path, meV": [195, 352], "relaxation volume, Å³": 4.5, "strain energy of the fixed cell, eV": 0.01, "atoms around the guest (x y z from it, Å)": "N -0.74 0.00 0.74; Nb 1.74 0.00 0.81; Nb -0.75 0.00 -1.81; N 1.50 0.00 -1.39; Nb -0.69 -2.27 0.75; Nb -0.69 2.27 0.75; N -0.66 -2.18 -1.43; N -0.66 2.18 -1.43; Nb 1.55 -2.20 -1.34; Nb 1.55 2.20 -1.34; Nb -2.94 0.00 0.74; Nb -0.64 0.00 3.01; N -2.90 0.00 -1.44; N 1.57 0.00 2.94"}, "the highest saddle for travel in all three dimensions, in r²SCAN": {"on a hop in which": "the guest moves 5.35 Å", "form": "The guest lies 1.01 Å from the nearest site, which is one of N.", "guest's nearest atoms' distances, Å": {"N": [1.04]}, "guest's Bader charge, e": 0.26, "guest's Bader volume, Å³": 1.7, "quanta of the guest's vibrations across the path, meV": [205, 345], "relaxation volume, Å³": 5.0, "strain energy of the fixed cell, eV": 0.02, "atoms around the guest (x y z from it, Å)": "N 0.74 -0.74 0.00; Nb -1.73 -0.84 -0.09; Nb 0.84 1.73 0.09; N -1.42 1.42 0.00; Nb 0.74 -0.74 2.23; Nb 0.74 -0.74 -2.23; N -1.49 -0.72 2.16; N 0.72 1.49 -2.16; Nb -1.49 1.48 -2.15; Nb -1.48 1.49 2.15; Nb 2.97 -0.73 -0.11; Nb 0.73 -2.97 0.11; N 2.97 1.48 0.01; N -1.48 -2.97 -0.01"}, "path": {"about": "These hops can be repeated without end, with any steps between forms that differ by under 0.35 Å, which are taken to have no barrier and aren't listed. Energies here are r²SCAN's with the quicker settings, which can be 0.1 eV or more off, over form A, which is the lowest. A form with no energy wasn't fully relaxed in DFT, and its shape may be a learned potential's.", "forms": {"A": {"energy, eV": 0.0, "form": "The guest lies 2.07 Å from the nearest site, which is one of Nb.", "guest's nearest atoms' distances, Å": {"Nb": [2.11, 2.11, 2.2, 2.2, 2.2, 2.2]}}}, "hops": [{"from": "A", "to": "A", "in which": "the guest moves 4.43 Å", "top, eV": 3.15}]}, "notes_on_the_results": {"doubts": ["So high a barrier has many rival paths, and may be too high."]}, "run_times": ["a perfect crystal, relaxed in r²SCAN in VASP, 3 runs (1 to 7 atoms): 56 to 2,608 s each on 32 vCPUs (AMD EPYC, Intel Xeon).", "a perfect crystal, relaxed in PBEsol in VASP, 2 runs (1 to 7 atoms): 43 to 1,751 s each on 32 vCPUs (AMD EPYC).", "a perfect crystal, relaxed in RPBE in VASP, 2 runs (1 to 7 atoms): 41 to 1,654 s each on 32 vCPUs (AMD EPYC, Intel Xeon).", "a perfect crystal, relaxed in r²SCAN+rVV10 in VASP, 2 runs (1 to 7 atoms): 102 to 1,977 s each on 32 vCPUs (AMD EPYC).", "a reference gas, relaxed in r²SCAN in VASP, with its vibrations, 2 runs (2 atoms): 197 to 351 s each on 16 vCPUs (AMD EPYC).", "a reference gas, relaxed in PBEsol in VASP, with its vibrations, 2 runs (2 atoms): 131 to 195 s each on 16 vCPUs (AMD EPYC).", "a reference gas, relaxed in RPBE in VASP, with its vibrations, 2 runs (2 atoms): 90 to 185 s each on 16 vCPUs (AMD EPYC).", "a reference gas, relaxed in r²SCAN+rVV10 in VASP, with its vibrations, 2 runs (2 atoms): 550 to 1,448 s each on 16 vCPUs (AMD EPYC).", "single points in r²SCAN and r²SCAN+rVV10 in VASP, with Bader charges by critic2, and r²SCAN's levels on the fine mesh, 5 runs (112 to 113 atoms): 3,075 to 12,136 s each on 32 vCPUs (AMD EPYC, Intel Xeon).", "a PBEsol single point in VASP, on the coarse mesh, 5 runs (112 to 113 atoms): 826 to 1,372 s each on 16 vCPUs (AMD EPYC, Intel Xeon).", "a RPBE single point in VASP, on the coarse mesh, 5 runs (112 to 113 atoms): 964 to 1,248 s each on 16 vCPUs (AMD EPYC, Intel Xeon).", "a search for forms and paths with the learned potential PET-OMat-S 1.0, which only proposes structures (113 atoms): 1,111 s on 8 vCPUs (AMD EPYC).", "a search for forms and paths with the learned potential PET-MAD-S 1.6, which only proposes structures (113 atoms): 1,296 s on 8 vCPUs (Intel Xeon).", "the choice of the next runs, with any further paths from the learned potential PET-OMat-S 1.0, 5 runs: 2 to 3 s each on 4 vCPUs (AMD EPYC, Intel Xeon).", "a r²SCAN single point in VASP, to screen a proposed structure, 21 runs (113 atoms): 609 to 1,369 s each on 16 vCPUs (AMD EPYC, Intel Xeon).", "a r²SCAN relaxation in VASP, with the guest's force constants, 2 runs (113 atoms): 4,331 to 5,860 s each on 32 vCPUs (AMD EPYC).", "a r²SCAN search for a saddle in VASP, with the guest's force constants and a descent to its ends, 4 runs (113 atoms): 8,951 to 20,474 s each on 32 vCPUs (AMD EPYC, Intel Xeon).", "PBEsol single points in VASP, with and without spin, 2 runs (113 atoms): 2,087 to 2,137 s each on 16 vCPUs (AMD EPYC, Intel Xeon)."]}